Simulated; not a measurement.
{"formula": "Mn2Ru4GaGe", "space_group": "R-3m", "property": "plasma frequency and Fermi velocity", "method": {"name": "r²SCAN", "program": "The DFT code and BoltzTraP2 26.3.1", "known_error": "In our tests on 28 metals, its plasma frequencies missed the measured ones by 13% in the median and were mostly too high, most of all in the magnets Fe and FeSn, at 1.7 and 2.6 times the measured."}, "notes": ["BoltzTraP2 interpolated the bands from 213 irreducible k-points. The sums over the Fermi surface are at 300 K, without spin–orbit coupling. The plasma frequency is Drude's, unscreened. All electrons are taken to have one mean free path λ, which isn't calculated. Correlations that make electrons heavier are left out.", "These are the figures of the magnetic order that is given, and can change much with that order.", "The remaining notes are on the crystal's structure and ground state.", "r²SCAN can give a metal moments that are too large, or that the real one lacks, and can choose the wrong order."], "values": {"plasma_frequency_eV": 3.04, "rms_fermi_velocity_1e5_m_per_s": 2.91, "resistivity_times_mean_free_path_1e-16_ohm_m2": 17.0, "lowest_plasma_frequency_eV": 2.22, "highest_plasma_frequency_eV": 3.38, "resistivity_times_mean_free_path_along_best_axis_1e-16_ohm_m2": 14.1, "resistivity_times_mean_free_path_along_worst_axis_1e-16_ohm_m2": 29.1}, "structure": {"cell": {"a": 4.22, "c": 20.633}, "sites": [["Mn", "6c", 0, 0, 0.2514], ["Ru", "6c", 0, 0, 0.1263], ["Ru", "6c", 0, 0, 0.3761], ["Ga", "3a", 0, 0, 0], ["Ge", "3b", 0, 0, 0.5]], "relaxed_in": "r²SCAN", "starting_structure": "a calculated one, made by putting other elements into a structure from the Materials Project or the Crystallography Open Database and relaxing it with the learned potential PET-OMat"}, "ground_state": {"method": "r²SCAN", "program": "dft", "energy_above_hull_meV_per_atom": 0, "magnetic_order": "antiferromagnetic"}, "notes_on_the_results": {"notes": ["The plasma frequency is 3.38 eV in the ab plane and 2.22 along c, with a root mean square of 3.04. On their own k-mesh, these sums have 0.55 states per eV and atom at the Fermi level.", "The resistivity times λ is 14.1 × 10⁻¹⁶ Ω m² in the ab plane and 29.1 along c, with a harmonic mean of 17.0."]}, "run_times": {"this_property": ["r²SCAN single point with band energies, 3 runs (8 atoms, 864 k-points, spin-polarised): from 19 s (bands at 98 k-points) to 33 s (bands at 320 k-points) on 16 vCPUs (AMD EPYC), summing to 76 s.", "BoltzTraP2, band interpolation and Boltzmann transport, 2 runs (8 atoms, 12 bands): 6 s (213 irreducible k-points) and 7 s (98 irreducible k-points) on 4 vCPUs (AMD EPYC).", "Together these used 21 vCPU-minutes."]}}